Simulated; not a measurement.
{"formula": "Al2TeSe2", "space_group": "I4_1md", "property": "point defect", "of": {"defect": "interstitial Se"}, "method": {"name": "HSE06 supercell at one k-point, with the atoms held where r²SCAN+rVV10 left them after a search in PBEsol, and corrected for its size", "program": "VASP 6.6.1, with our DFT code for the band gap and the permittivities, and pydefect 0.10.1 for the correction", "known_error": "This sort of defect wasn't checked systematically, but donors' levels deeper than 0.1 eV were 0.3 eV from measured ones on average, and anion vacancies' 0.5 eV; it binds localised holes less deeply than our study in r²SCAN, by up to 2 eV in the widest gaps."}, "notes": ["Charges from +2 to −2 were calculated, in a supercell of 50 atoms whose images lie 10.7 Å apart. There, at one mean-value k-point, away from Γ, VASP relaxed 17 defect structures with PBEsol, and then, with r²SCAN+rVV10, the best at each charge that the defect held. A relaxation stops, often at its first step in the second functional, once it is predicted to gain under 4 meV more in the first or 8 meV in the second, and that gain is counted. One that runs out of steps may have up to 50 meV left. The size correction (after Kumagai and Oba) uses a static permittivity of 6.8 to 8.1 by axis.", "Each charge's spin was chosen at a k-point that splits degenerate levels, and in PBEsol unless another came close there, so a higher one may be the true one. Only its likeliest places were calculated, so a lower one may have been missed. Only the nearest neighbours are listed, so longer bonds may be left out.", "The remaining notes are on the crystal's structure and ground state.", "The gap in r²SCAN+rVV10 is typically 20 to 30% too narrow, by our tests.", "With spin–orbit coupling a gap in r²SCAN+rVV10 is usually too narrow, so it needn't be nearer the real one than the gap without."], "caution": "Some of these results are doubtful; see the notes after them.", "values": {"host_band_gap_eV": 3.29, "stable_charges": [2, 1, 0, -1, -2], "transition_levels": [{"charges": "+2/+1", "above_valence_band_eV": 0.11, "below_conduction_band_eV": 3.18}, {"charges": "+1/0", "above_valence_band_eV": 0.3, "below_conduction_band_eV": 2.99}, {"charges": "0/-1", "above_valence_band_eV": 2.29, "below_conduction_band_eV": 0.99}, {"charges": "-1/-2", "above_valence_band_eV": 2.5, "below_conduction_band_eV": 0.79}]}, "structure": {"cell": {"a": 7.27, "c": 10.669}, "sites": [["Al", "8b", 0, 0.2213, 0], ["Te", "4a", 0, 0, 0.6017], ["Se", "8b", 0, 0.25, 0.2249]], "relaxed_in": "r²SCAN+rVV10", "starting_structure": "a calculated one, made by putting other elements into a structure from the Materials Project or the Crystallography Open Database and relaxing it with the learned potential PET-OMat"}, "ground_state": {"method": "r²SCAN+rVV10", "program": "our DFT code", "energy_above_hull_meV_per_atom": 0, "magnetic_order": "none"}, "notes_on_the_results": {"notes": ["VASP then ran HSE06 on six of the defect's structures and on the perfect cell, with the atoms held. Those are the states that were stable in r²SCAN or might become so, and the hybrid hasn't tested any other charge. The valence-band top is the perfect cell's highest level, moved by r²SCAN's step from its k-point to the true top, and the gap of 3.3 eV is HSE06's by our DFT code. These values leave out spin–orbit coupling, which narrows the ground state's gap by 0.12 eV.", "As the Fermi level rises through the gap, the defect's charge goes from +2 to +1, then 0, then −1, then −2. (+2/+1) lies 0.11 eV above the valence-band top and 3.18 eV below the conduction-band bottom. (+1/0) lies 0.30 eV above the valence-band top and 2.99 eV below the conduction-band bottom. (0/−1) lies 2.29 eV above the valence-band top and 0.99 eV below the conduction-band bottom. (−1/−2) lies 2.50 eV above the valence-band top and 0.79 eV below the conduction-band bottom.", "Counting from the valence-band top, the study from r²SCAN+rVV10's energies, in the same gap, has (+2/+1) at 0.02 eV; (+1/0) at 0.34 eV; (0/−1) unsettled at 2.29 eV; (−1/−2) at 2.59 eV. That study's energy at a charge of −1 isn't plain r²SCAN's, whose self-interaction tends to spread a carrier. The trapped hole's energy is taken from its orbital, as calculated in the same structure without that carrier.", "At a charge of −2, it has 3 Al at 2.44 to 2.63 Å, and one Te atom has moved 1.6 Å away from it. At a charge of −1, with one unpaired electron and 80% of the atoms' spin on one Se and one Te, it has 2 Al at 2.47 Å and 1 Te at 3.00 Å, and one Te atom has moved 1.3 Å away from it. At a charge of 0, it has 2 Al at 2.53 Å and 2 Te at 2.70 to 2.94 Å, and one Te atom has moved 0.9 Å away from it. At a charge of +1, with one unpaired electron and 86% of the atoms' spin on two Te, it has 2 Al at 2.41 to 2.77 Å and 1 Te at 2.58 Å, and one Te atom has moved 1.1 Å away from it. At a charge of +2, it has 2 Al at 2.49 to 2.58 Å and 1 Te at 2.63 Å, and one Te atom has moved 1.2 Å away from it.", "With self-interaction taken out, the study in r²SCAN traps a hole 2.59 eV from the valence-band top, at a charge of −1. Methods can differ by half an eV or more on such a carrier, even on one structure.", "That near the valence-band top, and at so high a charge, (+2/+1) may not lie in the gap at all, given the error of the correction for the cell's size.", "The charges +1 and −1 are stable by 0.10 eV at most, which is within this method's error, so they may not all be stable. HSE06 often makes so wide a gap too narrow, by a few tenths of an eV or, in the widest, by over 2 eV, so levels may lie further from one edge or both than is given, and one just inside the true gap may be missed."]}, "run_times": {"this_property": ["Our DFT code, r²SCAN single point, 2 runs (10 atoms): 10 s (75 k-points) and 13 s (5×5×5 k-mesh) on 4 vCPUs (AMD EPYC).", "Our DFT code, r²SCAN single point with band energies, 2 runs (10 atoms, 75 k-points): 21 s (bands at 43 k-points) and 21 s (bands at 28 k-points) on 4 vCPUs (AMD EPYC).", "Our DFT code, HSE06 single point with band energies (10 atoms, 75 k-points, bands at 2 k-points): 1.7 min on 16 vCPUs (Intel Xeon).", "Our DFT code, r²SCAN single point with band energies (10 atoms, 75 k-points, bands at 4 k-points): 13 s on 4 vCPUs (Intel Xeon).", "Our DFT code, r²SCAN DFPT Γ-point phonons, permittivity and Born charges with their ground state (10 atoms, 75 k-points, further k-points of its own for the field's response): 65 s on 16 vCPUs (Intel Xeon).", "pydefect, finite-size charge corrections, 30 runs: 1 to 3 s each on 4 vCPUs (AMD EPYC), summing to 56 s.", "Its runs, timed or not, include those on the perfect crystal, and the semilocal search for the defect's structures."]}}